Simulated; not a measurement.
{"formula": "Cs3RhBr6", "space_group": "C2/m", "property": "effective masses", "method": {"name": "r²SCAN+rVV10 without spin–orbit coupling or phonons, as the bare bands' conductivity masses, averaged over each edge's carriers at 300 K", "program": "The DFT code and BoltzTraP2 26.3.1"}, "notes": ["A carrier's mass is the harmonic mean over directions.", "The distance to the next band is the least at one k-point, among the states within 0.1 eV of the edge.", "Coordinates of k are in the reciprocal axes of the conventional cell.", "The remaining notes are on the crystal's structure and ground state.", "In our tests on compounds of Rh, Ir, Pd, Pt or Au with oxygen or a halogen, the gap in r²SCAN+rVV10 was typically 30 to 50% narrower than HSE06's, which may itself be too wide."], "caution": "Some of these results are doubtful; see the notes after them.", "values": {"electron_mass_mₑ": 1.4, "electron_masses_by_direction_mₑ": {"at 12° from the normal to the bc plane": 0.89, "along b": 1.8, "at 12° from c": 2.0}, "electron_density_of_states_mass_mₑ": 2.0, "effective_density_of_conduction_states_at_300_K_per_cm3": 7.2e+19, "conduction_bottom_at": "zone-boundary point k = (1, 0, 0)", "distance_to_the_next_conduction_band_eV": 0.04, "hole_mass_mₑ": 9.6, "hole_masses_by_direction_mₑ": {"along b": 5.6, "along a": 8.8, "normal to the ab plane": 46}, "hole_density_of_states_mass_mₑ": 14, "effective_density_of_valence_states_at_300_K_per_cm3": 1.3e+21, "valence_top_at": "zone-boundary point k = (0.5, 0.5, −0.5)", "distance_to_the_next_valence_band_eV": 0.0}, "structure": {"cell": {"a": 13.424, "b": 7.731, "c": 8.504, "beta": 121.44}, "sites": [["Cs", "2a", 0, 0, 0], ["Cs", "4i", 0.2315, 0, 0.7375], ["Rh", "2d", 0, 0.5, 0.5], ["Br", "4i", 0.2958, 0, 0.2273], ["Br", "8j", 0.0519, 0.2732, 0.3465]], "relaxed_in": "r²SCAN+rVV10", "starting_structure": "a calculated one from the Alexandria database"}, "ground_state": {"method": "r²SCAN+rVV10", "program": "dft", "energy_above_hull_meV_per_atom": 61, "magnetic_order": "none"}, "notes_on_the_results": {"on_the_method": {"known_error": "We have no test on bands as narrow as its holes', whose masses depend strongly on the functional, and whose real carriers often hop as small polarons."}}, "run_times": {"this_property": ["r²SCAN+rVV10 single point with band energies, 5 runs (10 atoms, 3×3×3 k-mesh): from 10 s (bands at 261 k-points) to 39 s (bands at 320 k-points) on 16 vCPUs (Intel Xeon), summing to 1.8 min.", "BoltzTraP2, band interpolation and Boltzmann transport (10 atoms, 6 bands, 542 irreducible k-points): 4 s on 4 vCPUs (AMD EPYC).", "Together these used 29 vCPU-minutes."]}}